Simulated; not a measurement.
{"formula": "Pr5As2O10Cl", "space_group": "C2/m", "property": "Bader charges", "method": {"name": "r²SCAN, with Bader's analysis of the density", "program": "our DFT code", "known_error": "In our tests on ten compounds of lanthanides with 4f in the core, our DFT code's charge on the lanthanide was 0.03 to 0.08 e higher than VASP's, and no other element's differed by more."}, "notes": ["Sites are numbered by element in the order of the structure's list, and are given only where an element's atoms differ by 0.05 e or more.", "A Bader charge is not an oxidation state: in a salt it's usually smaller, and in an alloy it also counts how the atoms share the space.", "Our own script averages the atoms' charges, and gives any maximum of the density on a bond between two like atoms of a non-metal or metalloid to those atoms.", "The remaining notes are on the crystal's structure and ground state.", "Pr is calculated as trivalent, with its 4f electrons held in the core, so their moment and levels are left out. Its PAW file is pslibrary's, regenerated with an added f projector that was set by agreement with VASP.", "Pr's filled 4f level can really lie above the anions' bands, and narrow the gap greatly.", "The gap in r²SCAN is usually too narrow, unless a real 4f level lies inside it."], "values": {"mean_charges_e": {"Pr": 2.23, "As": 1.71, "O": -1.38, "Cl": -0.82}, "charges_of_unlike_sites_e": {"O1": -1.35, "O2": -1.41, "O3": -1.36}, "mean_basin_volumes_Å3": {"Pr": 17.8, "As": 15.0, "O": 14.7, "Cl": 29.5}}, "structure": {"cell": {"a": 12.607, "b": 5.738, "c": 9.162, "beta": 116.93}, "sites": [["Pr", "2a", 0, 0, 0], ["Pr", "4i", 0.2515, 0, 0.8687], ["Pr", "4i", 0.5023, 0, 0.2944], ["As", "4i", 0.2165, 0, 0.3901], ["O", "4i", 0.3574, 0, 0.3936], ["O", "8j", 0.1197, 0.2539, 0.9158], ["O", "8j", 0.143, 0.2322, 0.2485], ["Cl", "2c", 0, 0, 0.5]], "relaxed_in": "r²SCAN", "starting_structure": "a calculated one from the Materials Project"}, "ground_state": {"method": "r²SCAN", "program": "our DFT code", "energy_above_hull_meV_per_atom": 0, "magnetic_order_without_4f_moments": "none"}, "run_times": {"this_property": ["Our DFT code, r²SCAN single point with Bader charges (18 atoms, 162 k-points): 14 s on 16 vCPUs (AMD EPYC)."]}}